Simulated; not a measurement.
{"formula": "Pt2AsO6", "space_group": "P4_2/mnm", "property": "relaxed structure and formation energy", "method": {"name": "r²SCAN", "program": "our DFT code", "known_error": "On oxides and halides in our tests, it missed measured formation enthalpies by 0.07 eV per atom and volumes by 1% on average. Its competing phases and elements may have used any of our builds. Put on one zero, their energies agreed within 0.13 meV per atom in nine of ten, but about one magnetic run in fifty ended in another state."}, "notes": ["A learned potential took the relaxation's first steps, and DFT finished it. No distortion of lower symmetry was looked for, except any that an order of spins or orbitals brings, so the crystal may be unstable against one.", "The values with spin–orbit coupling rest on a further run, with no atom moved. All the others leave it out. In our tests on six compounds, our DFT code and VASP differed by 0.01 eV per atom on average in the coupling's effect on the formation energy.", "The hull is built from a list of measured and predicted phases of these elements, in the same method. Most of those were relaxed by a learned potential and then loosely by DFT, which in a few left the potential's cell as it was.", "In our tests the cohesive energies of 22 transition metals missed by 0.4 eV per atom on average, and a compound carries its elements' errors in proportion.", "The states at the Fermi level are averaged over about 0.1 eV.", "A label such as O1 counts that element's sites, in the structure's order.", "The formation energy is relative to fcc Pt, black As (not its usual form) and O₂ molecules.", "Our list of phases has no other structure of this formula, so none was compared."], "structure": {"cell": {"a": 4.57, "c": 9.244}, "sites": [["Pt", "4e", 0, 0, 0.3318], ["As", "2a", 0, 0, 0], ["O", "4f", 0.2995, 0.2995, 0], ["O", "8j", 0.3115, 0.3115, 0.3418]], "relaxed_in": "r²SCAN", "before_relaxation": {"source": "a calculated one from the Alexandria database", "space_group": "P4_2/mnm", "cell": {"a": 4.63, "c": 9.392}, "sites": [["Pt", "4e", 0, 0, 0.3319], ["As", "2a", 0, 0, 0], ["O", "4f", 0.3017, 0.3017, 0], ["O", "8j", 0.311, 0.311, 0.3404]]}}, "values": {"formation_energy_eV_per_atom": -0.766, "energy_above_hull_meV_per_atom": 76, "cohesive_energy_eV_per_atom": 4.24, "band_gap_eV": 0.0, "states_at_fermi_level_per_eV_per_atom": 0.16, "unenhanced_sommerfeld_coefficient_mJ_per_K2_per_mol_of_atoms": 0.37, "density_g_per_cm3": 9.65, "volume_Å3_per_atom": 10.73, "magnetic_order": "none", "formation_energy_with_spin_orbit_eV_per_atom": -0.782, "band_gap_with_spin_orbit_eV": 0.0, "states_at_fermi_level_with_spin_orbit_per_eV_per_atom": 0.17, "dimensions_of_bonding": 3, "is_polar": false, "nearest_neighbours_Å": {"As–O": 1.9, "Pt–O": 2.01}, "neighbours": {"Pt": "6 O (2 at 2.01 and 4 at 2.02 Å) [PtO₆ octahedron, angles 74 to 103°]", "As": "6 O (4 at 1.90 and 2 at 1.94 Å) [AsO₆ octahedron, angles 80 to 100°]", "O1": "1 As at 1.94 Å and 2 Pt at 2.02 Å", "O2": "1 As at 1.90 Å and 2 Pt at 2.01 and 2.02 Å"}, "shortest_distances_of_other_pairs_Å": {"Pt–Pt": 3.11}, "lowest_mixture_of_other_formulas": [{"formula": "PtO2", "space_group": "Pnnm", "share_of_atoms": 0.417, "formation_energy_eV_per_atom": -0.625, "structure_is_from": "the Materials Project"}, {"formula": "As2O5", "space_group": "P2_12_12_1", "share_of_atoms": 0.389, "formation_energy_eV_per_atom": -1.209, "structure_is_from": "the Materials Project"}, {"formula": "Pt3O4", "space_group": "Pm-3n", "share_of_atoms": 0.194, "formation_energy_eV_per_atom": -0.575, "structure_is_from": "the Materials Project"}], "energy_above_that_mixture_meV_per_atom": 76}, "notes_on_the_results": {"notes": ["Through its 6 O, Pt shares edges with 1 Pt and 1 As, and corners with 4 Pt (Pt–O–Pt 125°) and 4 As. Through its 6 O, As shares edges with 2 Pt, and corners with 8 Pt.", "No lower state came from starting with parallel or opposed spins.", "Its electrons could fill whole bands, but these overlap the next by at least 1.48 eV."]}, "run_times": {"relaxation_and_ground_state": ["The learned potential PET-MAD, first guess at the structure, which DFT may not use (18 atoms): 13 s on 4 vCPUs (AMD EPYC).", "Our DFT code, r²SCAN single point, 9 runs (18 atoms): from 14 s to 36 s (both of those: 100 k-points, spin-polarised, light settings) on 4 vCPUs, summing to 3.4 min.", "Our DFT code, r²SCAN single point, 2 runs (36 atoms, 75 k-points, spin-polarised, light settings): 10 to 14 s each on 16 vCPUs (AMD EPYC).", "Our DFT code, r²SCAN relaxation (18 atoms, 192 k-points, 6 steps): 9 s on 16 vCPUs (AMD EPYC).", "Our DFT code, r²SCAN single point with band energies (18 atoms, 216 k-points, bands at 121 k-points): 10 s on 16 vCPUs (AMD EPYC).", "Our DFT code, r²SCAN single point with density of states (18 atoms, 128 k-points, 1,024-point k-mesh for the density of states): 12 s on 16 vCPUs (AMD EPYC).", "Our DFT code, r²SCAN+SOC single point with density of states (18 atoms, 128 k-points, 1,024-point k-mesh for the density of states): 29 s on 16 vCPUs (AMD EPYC).", "Together these used 37 vCPU-minutes."]}}